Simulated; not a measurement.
{"formula": "PrNiIn4", "space_group": "Cmcm", "property": "pair of antisites", "of": {"defect": "In and Ni on each other's sites", "charge": 0}, "method": {"name": "r²SCAN supercell, relaxed in a fixed cell", "program": "our DFT code", "known_error": "It wasn't checked against measurement; in our tests larger cells changed it by up to 0.52 eV, and may change it by more where the two atoms aren't neighbours or leave their sites."}, "notes": ["Two nearby atoms of unlike elements, from among In, Ni and Pr, were exchanged in a supercell of 48 atoms that repeats every 10.8 Å, and all atoms were relaxed in the fixed cell.", "An element's sites are numbered in the order in which the structure lists them.", "The remaining notes are on the crystal's structure and ground state.", "Pr is calculated as trivalent, with its 4f electrons held in the core, so their moment and levels are left out. Its PAW file is pslibrary's, regenerated with an added f projector that was set by agreement with VASP."], "structure": {"cell": {"a": 4.457, "b": 16.854, "c": 7.22}, "sites": [["Pr", "4c", 0, 0.3835, 0.25], ["Ni", "4c", 0, 0.7259, 0.25], ["In", "4a", 0, 0, 0], ["In", "4c", 0, 0.5761, 0.25], ["In", "8f", 0, 0.1895, 0.0484]], "relaxed_in": "r²SCAN", "starting_structure": "a calculated one from the Materials Project"}, "values": {"energy_to_exchange_two_nearby_atoms_eV": 1.56}, "ground_state": {"method": "r²SCAN", "program": "our DFT code", "energy_above_hull_meV_per_atom": 0, "magnetic_order_without_4f_moments": "none"}, "notes_on_the_results": {"notes": ["The cheapest pair that stays exchanged is In3–Ni (2.58 Å), whose exchange takes 1.56 eV.", "The mean distance to the atoms that were nearest to each site goes from 2.68 to 2.73 Å with Ni on In3's site (2 Ni and 1 In, which end at 2.47 to 2.88 Å) and from 2.66 to 2.97 Å with In on Ni's site (6 In and 1 Ni, which end at 2.47 to 3.31 Å). Those atoms are each site's nearest before the swap, and needn't be so afterwards. The distances that shorten by 0.4 Å or more, to under 3.6 Å, are 3 In–Ni from 3.26 to 2.64 Å and 1 In–Pr from 4.05 to 3.59 Å. In all, 1 In and 1 Ni move by 0.8 to 0.9 Å.", "A learned potential (PET-OMat) gave DFT its first guesses, and found no other low minimum by pushing the atoms around this pair, leaving aside any in which it goes back. Also relaxed: In2–Ni (2.53 Å), 0.09 eV higher; In3–Ni (2.73 Å), 0.51 eV higher; In2–Pr (3.25 Å), 0.63 eV higher; In1–Ni (4.77 Å), 0.66 eV higher; In1–Ni (4.96 Å), 0.77 eV higher; In1–Pr (3.48 Å), 1.07 eV higher; Ni–Pr (4.05 Å), 2.13 eV higher. Part of that comparison is only on the relaxation's coarser k-points. Ni–Pr (3.47 Å) doesn't count, since on relaxing one of the two atoms goes back to its own site. Further pairs were relaxed only with that potential, which puts In3–Pr (3.34 Å), In2–Pr (3.67 Å) and In3–Pr (3.58 Å) higher, though it can misrank them."]}, "run_times": {"this_property": ["The learned potential PET-OMat, relaxations of a supercell with an antisite pair, 2 runs (48 atoms): 32 s (11 defect positions) and 60 s (1 defect position) on 16 vCPUs (Intel Xeon).", "Our DFT code, r²SCAN relaxation in a fixed cell, 11 runs (48 atoms, 18 k-points): from 44 s (4 steps) to 4.3 min (24 steps) on 16 vCPUs, summing to 16 min.", "Our DFT code, r²SCAN single point, 22 runs: from 44 s (48 atoms, 18 k-points, spin-polarised) to 4.9 min (48 atoms, 150 k-points) on 16 vCPUs, summing to 41 min.", "Our DFT code, r²SCAN single point (12 atoms, 72 k-points): 14 s on 4 vCPUs (AMD EPYC).", "Together these used 16 vCPU-hours.", "Its runs, timed or not, include those on the perfect crystal."]}}